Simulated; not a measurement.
{"formula": "In3Te4", "space_group": "R-3m", "property": "thermal expansion", "method": {"name": "the quasi-harmonic approximation to first order (Grüneisen's relation), by finite displacements in r²SCAN+rVV10", "program": "The DFT code for the forces and stresses, with our own scripts for the phonons and their sums", "known_error": "In our test of r²SCAN+rVV10 on four simple layered crystals, none of them a halide, a metal or a magnet, the mean coefficient was up to 15% from the measured one, and an axis's up to a third."}, "notes": ["The phonons are frozen waves at the 8 distinct wavevectors of a superlattice 17.1 Å across, in supercells of up to 28 atoms, with the crystal pulled and pushed by up to 0.8%. The modes that bend and part the layers lie in a small part of the zone, so our own scripts interpolate the force constants to a dense mesh, leaving out the long-range field of any polar mode.", "The modes and the stiffness are kept as at 0 K, so above 300 K a real crystal's coefficient usually rises further than these do.", "The full quasi-harmonic approximation, which lets the crystal soften as it swells, is no surer than the first order. Here the full approximation takes each frequency as a straight line in the strain. In our test on seven cubic crystals, a fifth to a third of its rise over the first-order value came from that simplification.", "The listed modes are at the volume of 0 K, and their Grüneisen parameters are for pressure from all sides. A single mode's is less sure than a group's, above all at a low frequency.", "In a metal the axes are much less sure than their mean.", "Left out are defects, melting and other changes of phase, and any anharmonicity beyond the modes' shift with strain.", "A mean coefficient is over the directions, and at one temperature unless a range is named. The bulk moduli are Reuss's bound. Those at 0 and 300 K are the static lattice's at those temperatures' volumes, so they have only the softening that comes from swelling. The modes are grouped by frequency, and their Grüneisen parameters are weighted by heat capacity. Those, the thermal pressures and any compliances are at the volume of 0 K with zero-point motion, and the mean coefficient is the thermal pressure over three times the modulus there.", "Wavevectors q are in the reciprocal axes of the conventional cell.", "The values leave out spin–orbit coupling."], "caution": "Some of these results are doubtful; see the notes after them.", "values": {"mean_linear_expansion_at_300_K_1e-6_per_K": 19.9, "expansion_by_axis_at_300_K_1e-6_per_K": {"a": 17.0, "b": 17.0, "c": 26}, "thermal_pressure_by_axis_at_300_K_MPa_per_K": {"a": 2.2, "b": 2.2, "c": 1.6}, "compliances_at_0_K_per_TPa": {"S11 + S12": 11.5, "S13": -5.62, "S33": 32.9}, "mean_linear_expansion_by_temperature_1e-6_per_K": {"100 K": 18.0, "200 K": 19.6, "300 K": 19.9, "400 K": 20, "500 K": 20, "700 K": null, "1000 K": null, "1300 K": null}, "mean_linear_expansion_from_300_to_1000_K_1e-6_per_K": null, "fully_quasi_harmonic_expansion_at_300_K_1e-6_per_K": 27, "mean_gruneisen_parameter_at_300_K": 1.36, "mean_frequency_by_third_of_the_modes_cm-1": {"lowest": 45, "middle": 92, "highest": 139}, "gruneisen_parameter_by_third_of_the_modes": {"lowest": 2.1, "middle": 1.1, "highest": 0.8}, "part_of_mean_expansion_by_third_of_the_modes_1e-6_per_K": {"lowest": 10.6, "middle": 5.6, "highest": 3.8}, "thermal_pressure_at_300_K_MPa_per_K": 1.8, "zero_point_swelling_percent_of_volume": 0.31, "volume_at_300_K_Å3_per_atom": 31.55, "density_at_300_K_g_per_cm3": 6.43, "static_bulk_modulus_GPa": 31, "bulk_modulus_at_0_K_GPa": 30, "bulk_modulus_at_300_K_GPa": 25, "heat_capacity_at_constant_pressure_at_300_K_J_per_K_mol_atoms": 25.2, "specific_heat_at_300_K_J_per_g_K": 0.206, "electrons_part_of_heat_capacity_J_per_K_mol_atoms": 0.1, "calculated_wavevectors": [{"at": "Γ", "modes_as_cm-1_and_gruneisen_parameter": [[21, 12.0], [21, 12.0], [30, 4.6], [30, 4.6], [54, 3.0], [75, 1.6], [75, 1.6], [82, 1.0], [90, 1.5], [90, 1.5], [109, 0.9], [125, 0.7], [133, 0.6], [133, 0.6], [136, 0.9], [136, 0.9], [155, 0.4], [157, 0.2]]}, {"at": "q = (0, 0, 3/2)", "modes_as_cm-1_and_gruneisen_parameter": [[10, 10.0], [10, 10.0], [20, 8.4], [23, 2.1], [23, 2.1], [26, 11.0], [26, 11.0], [45, 0.8], [76, 1.6], [76, 1.6], [86, 1.6], [90, 1.5], [90, 1.5], [108, 0.9], [128, 0.7], [132, 0.6], [132, 0.6], [136, 0.8], [136, 0.8], [152, 0.3], [159, 0.3]]}, {"at": "q = (0, 1/4, 1/2)", "modes_as_cm-1_and_gruneisen_parameter": [[26, 6.2], [31, 4.2], [36, 0.9], [38, 1.4], [42, 1.8], [48, 1.1], [59, 2.5], [66, 1.2], [74, 1.4], [81, 1.3], [96, 1.6], [96, 1.0], [99, 1.1], [110, 1.2], [118, 1.1], [132, 1.0], [133, 0.6], [134, 0.8], [137, 1.0], [152, 0.4], [154, 0.4]]}, {"at": "q = (1/4, 0, 1)", "modes_as_cm-1_and_gruneisen_parameter": [[29, 6.2], [31, 2.1], [36, 1.7], [38, 2.5], [42, 1.1], [51, 3.0], [53, 1.0], [66, 1.0], [74, 1.3], [81, 1.4], [96, 1.0], [96, 1.6], [99, 1.2], [110, 1.2], [119, 1.2], [130, 0.8], [134, 0.6], [135, 0.9], [137, 1.0], [151, 0.4], [154, 0.5]]}, {"at": "q = (1/2, 0, 1/2)", "modes_as_cm-1_and_gruneisen_parameter": [[35, 0.8], [36, 0.1], [44, 2.5], [46, 1.5], [51, 0.9], [57, 1.7], [60, 2.4], [70, 1.0], [81, 1.3], [83, 0.8], [98, 0.9], [103, 1.4], [105, 1.2], [117, 1.1], [128, 1.1], [135, 0.7], [137, 0.9], [139, 1.0], [141, 1.1], [152, 0.5], [156, 0.5]]}, {"at": "q = (0, 1/2, 1)", "modes_as_cm-1_and_gruneisen_parameter": [[38, 0.5], [39, 1.3], [40, 2.3], [46, 1.3], [52, 1.5], [55, 1.1], [59, 2.3], [71, 1.2], [81, 1.3], [82, 0.8], [98, 0.9], [103, 1.4], [104, 1.0], [118, 1.2], [128, 1.1], [136, 0.7], [138, 1.0], [139, 1.0], [140, 0.9], [152, 0.6], [156, 0.4]]}, {"at": "q = (1/4, 1/4, 0)", "modes_as_cm-1_and_gruneisen_parameter": [[41, 1.0], [43, 1.6], [46, 1.6], [54, 2.8], [56, 0.8], [57, 1.2], [64, 1.7], [73, 0.8], [79, 0.6], [90, 1.2], [95, 0.9], [100, 1.1], [108, 1.3], [120, 1.1], [123, 1.1], [130, 0.8], [131, 1.1], [144, 0.8], [145, 0.9], [147, 0.6], [149, 0.7]]}, {"at": "q = (1/4, 1/4, 3/2)", "modes_as_cm-1_and_gruneisen_parameter": [[42, 1.4], [42, 1.3], [48, 1.4], [52, 2.4], [56, 1.8], [59, 1.4], [63, 1.1], [74, 0.9], [78, 0.5], [90, 1.2], [95, 0.8], [100, 1.1], [109, 1.3], [121, 1.1], [123, 1.1], [129, 0.9], [132, 1.0], [144, 0.8], [145, 0.8], [148, 0.6], [149, 0.7]]}]}, "structure": {"cell": {"a": 4.279, "c": 41.023}, "sites": [["In", "3a", 0, 0, 0], ["In", "6c", 0, 0, 0.4257], ["Te", "6c", 0, 0, 0.1279], ["Te", "6c", 0, 0, 0.2907]], "relaxed_in": "r²SCAN+rVV10", "starting_structure": "a calculated one from the Materials Project"}, "ground_state": {"method": "r²SCAN+rVV10", "program": "dft", "energy_above_hull_meV_per_atom": 23, "magnetic_order": "none"}, "notes_on_the_results": {"notes": ["As a check, a set that samples the zone more coarsely (the 4 distinct wavevectors of a superlattice 8.6 Å across, in supercells of up to 14 atoms) gives a mean coefficient of 19.4 × 10⁻⁶/K and a mean Grüneisen parameter of 1.33, both at 300 K. Along an axis the two sets' coefficients differ by up to 3.7 × 10⁻⁶/K.", "By 700 K its length along an axis has changed by over 1.7%, beyond which this first-order theory isn't trusted. At face value, and if the crystal stays solid, its mean coefficients in 10⁻⁶/K are 20.2 at 700 K, 20.2 at 1000 K, 20.3 at 1300 K and an average of 20.1 from 300 to 1000 K, none of which is counted as a result.", "In the coarser set of wavevectors, the Grüneisen parameters of the groups of modes differ by up to 0.07, and their mean frequencies by up to 1%.", "No mode at these wavevectors has a negative Grüneisen parameter.", "In DFT the crystal has no imaginary mode at the wavevectors that were calculated for these numbers, at the volume that it has at rest. The electrons are smeared by 0.25 eV, which can hide an instability that comes from states near the Fermi level. The crystal is stable throughout the zone in the learned potential PET-OMAD, on a structure that the potential relaxed and DFT didn't. But in the learned potentials PET-MAD and PET-OMat, which relax the structure in place of DFT, the crystal has imaginary modes of 12i and 24i cm⁻¹ at rest or under a slight strain. None of the distortions that DFT tried, which a separate search in learned potentials chose and which were frozen in with nothing relaxed, lowers its energy by as much as 0.3 meV per atom. If it has a very soft mode after all, so few wavevectors miss what that adds.", "A separate calculation of its harmonic spectrum, by frozen waves, found no imaginary mode at its own wavevectors."]}, "run_times": {"this_property": ["The learned potential PET-OMAD, relaxation, and quasi-harmonic phonons in supercells (7-atom unit cell): 63 s on 4 vCPUs (Intel Xeon).", "The learned potential PET-MAD, relaxation, and quasi-harmonic phonons in supercells (7-atom unit cell): 79 s on 4 vCPUs (Intel Xeon).", "The learned potential PET-OMat, relaxation, and quasi-harmonic phonons in supercells (7-atom unit cell): 65 s on 4 vCPUs (Intel Xeon).", "The learned potential PET-MAD, search for soft phonons and shears in small supercells, with nothing relaxed (7-atom unit cell, 9 irreducible q-points): 29 s on 4 vCPUs (Intel Xeon).", "The learned potential PET-OMat, search for soft phonons and shears in small supercells, with nothing relaxed (7-atom unit cell, 9 irreducible q-points): 25 s on 4 vCPUs (Intel Xeon).", "r²SCAN+rVV10 single point, 50 runs: from 12 s (21 atoms, 144 k-points) to 61 s (7 atoms, 128 k-points) on 4 vCPUs, summing to 28 min.", "r²SCAN+rVV10 single point, 253 runs: from 7 s (14 atoms, 64 k-points) to 84 s (28 atoms, 36 k-points) on 16 vCPUs, summing to 2.1 h.", "Together these used 35 vCPU-hours."]}}